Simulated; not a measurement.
{"film": "amorphous In–Ga–Zn oxide (In:Ga:Zn = 1:3:6)", "defect": "one or two trapped holes", "method": "Plane-wave PAW DFT in our DFT code, at the one k-point (¼, ¼, ¼) and at the film's own fixed lattice. r²SCAN found the structures, with the middle of a smooth cutoff at 330 eV in the searches and then at 540 eV. HSE06, DD-PBE0 and HISS are single points at those structures, at 510 eV. DD-PBE0 has 1/ε∞ = 0.288 of exact exchange, by the film's calculated ε∞, and HISS is a double range-separated hybrid. An even number of electrons was relaxed without spin, and then tested for a lower magnetic state in r²SCAN, but not in the hybrids. \"HSE06, relaxed\" is no single point, but has each structure converged again in HSE06. At each charge DFT relaxed starting structures about the site. Where a first round of those gave a form of the wanted sort, with an even number of electrons, a learned potential proposed more. The lowest form of that sort was taken, which needn't be the lowest in the cell. Where hops were searched, it then settled, step by step, into any lower minimum that it reaches with its charge kept, either over less than 0.2 eV or, if that minimum is no hop away, by a way no higher than its lowest hop. The film wasn't annealed about it. No atom comes or goes, and charge 0 is the perfect film. At +2 two O are bonded, as a peroxide. The first starts lay within about 3.5 Å of the chosen O, and were followed wherever they relaxed to. At +1 one hole is trapped, within 4.2 Å of the chosen O, and may lie on other atoms. A single hole counts as trapped if two atoms have at least 0.45 of its spin in r²SCAN, by Hirshfeld's moments. r²SCAN tends to spread a hole, and to distort the film too little about it. It may find none where a hybrid would, and the hybrids' single points may bind one too weakly. That, or a missed form, would make the correlation energy U too low. So a hole was also relaxed in HSE06 directly, with the metals pushed back from one O near the defect, and the spin set there. It began from r²SCAN's lowest minimum, or from the form with no hole, and r²SCAN's starts may include its result. In \"HSE06, relaxed\", levels and comparisons between sites take the lower of the two forms, unless that hole went over 4.2 Å away. Where it's over 0.1 eV the lower, those comparisons leave out the other methods' values that involve this charge, as a film's means always do. They leave out those values in every method where HSE06's hole didn't stay at the defect, and r²SCAN's lies over 0.2 eV above one that spread or went elsewhere. A formation energy has the Fermi level at the same method's conduction edge and has Kumagai and Oba's correction for a charge's images. A level (q/q′) is the Fermi level at which those charges' lowest forms tie. Unless they say otherwise, levels are counted from the same method's conduction edge in the perfect cell, with its atoms at rest, so a positive one is in the band. The valence edge is that cell's highest filled level, and a level under it means that the holes would rather be in the band. Two charges' forms may lie at different places, and what is calculated from both then includes the energy of that move. A site that has no such form, as one that traps nothing, has no value. Two sites that lead to one form count once. Each quantity is over the sites that have it in all the methods shown, if there are at least four, and a method that lacks over a fifth of its sites isn't shown. Any groups are by the metals about the defect's anion, or for a level or a filling about the O that was taken out.", "film's_making": "The film is modelled by 8 cubic, periodic and stoichiometric cells of 154 atoms, with no surface and no hydrogen of their own. A learned potential cooled each from a melt, at 10 K/ps from 1,900 to 700 K, at no pressure. r²SCAN relaxed the cells to zero pressure, though a cube keeps a shear stress of about 1 GPa, and aged them: it put a vacancy (neutral, and +2) or a proton at each O, or a hydride beside each metal atom, relaxed, undid that and relaxed again, and kept any form that was over 0.04 eV lower with no O–O or metal–metal bond. A wider search can still find lower ones. A sputtered or ALD film isn't made so, and its structure may differ.", "known_errors": {"levels": "At 30 sites of ten such defects in three compositions, r²SCAN's search was repeated with up to twice the starts and other random shakes. Of their 55 forms, 51 kept their energy within 0.05 eV. The other four differed by 0.3 to 0.5 eV (20 to 35% of r²SCAN's mean gap), two each way, so a search can miss a lower form. In cells four times as large, relaxed again in r²SCAN at the lower cutoff and with no new search, 55 formation energies moved by 0.13 eV, and 39 levels by 0.12 (root mean squares; both about 9% of that gap). Those of charged added O, of two holes and of two trapped electrons moved by up to 0.5. One lone hole spread further there. At the same structures, 16 r²SCAN levels differed in VASP by 0.04 eV, and 47 formation energies by 0.08 (root mean squares; 3 and 6% of that gap). From each method's conduction edge, 27 two-electron levels of added O, and of N, F or Cl in an O's place, lay on average 0.60 eV higher in r²SCAN than in the RPA with G₀W₀'s edge, and 0.42 higher in HSE06 (20 and 14% of G₀W₀'s gap). DD-PBE0's and HISS's differed from the RPA's by 2 and 4% of it (root mean squares)."}, "lab_check": {"levels": "No energy or level of this defect in an amorphous film was compared with a measurement, so those and their trends with composition are unchecked. We found no sound measured energy of a peroxide of In, Ga or Zn. In crystals, the enthalpies of making Li₂O₂, SrO₂ and BaO₂ from their metals' oxides and O₂ were compared with measured ones, at 298 K and with r²SCAN's harmonic modes. HSE06's were too high by 0.29 eV for each added O (a root mean square; 49% of their size), which misses our bar of 0.2 eV, DD-PBE0's by 49%, HISS's by 41% and r²SCAN's by 27%. HSE06's changes between metals were off by 17% of the measured changes, within our bar of 50%. In crystalline β-Ga₂O₃ a spin resonance is put down to a hole that traps itself on one O, though that is disputed. r²SCAN's search found none there, which is a miss. HSE06's direct relaxation was added after that, and so doesn't count, but traps one, with its level 0.14 eV (3% of the gap) over the valence edge. HSE06's gap of amorphous InGaZnO₄ is 21% under measured ones, and DD-PBE0's and HISS's are 8 to 9% over."}, "density_g/cm³": 5.44, "sites": "8 in 8 cells, each an O that was chosen for having the largest share of its cell's highest filled level in r²SCAN", "of_which_are_in_a_lower_form_of_their_cell,_to_which_the_defect_led,_and_needn't_be_typical": 1, "mean_gap_eV": {"r²SCAN": 1.44, "HSE06": 2.62, "DD-PBE0": 3.69, "HISS": 3.52, "HSE06, relaxed": 2.66}, "sites_with_a_form_from_r²SCAN's_search,_by_charge": {"+2": 8, "+1": 6}, "the level (+2/0) from the conduction edge, in eV": {"sites": 8, "mean": {"r²SCAN": -1.74, "HSE06": -1.99, "DD-PBE0": -2.45, "HISS": -2.44, "HSE06, relaxed": -2.0}, "standard_deviation": {"r²SCAN": 0.21, "HSE06": 0.22, "DD-PBE0": 0.24, "HISS": 0.3, "HSE06, relaxed": 0.22}, "least": {"r²SCAN": -2.02, "HSE06": -2.26, "DD-PBE0": -2.73, "HISS": -2.76, "HSE06, relaxed": -2.26}, "most": {"r²SCAN": -1.45, "HSE06": -1.67, "DD-PBE0": -2.1, "HISS": -1.95, "HSE06, relaxed": -1.68}}, "the level (+2/+1) from the conduction edge, in eV": {"sites": 8, "mean": {"HSE06, relaxed": -1.75}, "standard_deviation": {"HSE06, relaxed": 0.39}, "least": {"HSE06, relaxed": -2.32}, "most": {"HSE06, relaxed": -1.24}}, "the level (+1/0) from the conduction edge, in eV": {"sites": 8, "mean": {"HSE06, relaxed": -2.24}, "standard_deviation": {"HSE06, relaxed": 0.16}, "least": {"HSE06, relaxed": -2.46}, "most": {"HSE06, relaxed": -1.97}}, "the level (+2/0) over the valence edge, in eV": {"sites": 8, "mean": {"r²SCAN": -0.31, "HSE06": 0.64, "DD-PBE0": 1.24, "HISS": 1.08, "HSE06, relaxed": 0.67}, "standard_deviation": {"r²SCAN": 0.25, "HSE06": 0.27, "DD-PBE0": 0.28, "HISS": 0.34, "HSE06, relaxed": 0.27}, "least": {"r²SCAN": -0.68, "HSE06": 0.24, "DD-PBE0": 0.84, "HISS": 0.63, "HSE06, relaxed": 0.25}, "most": {"r²SCAN": 0.04, "HSE06": 0.98, "DD-PBE0": 1.61, "HISS": 1.59, "HSE06, relaxed": 1.02}}, "the level (+2/+1) over the valence edge, in eV": {"sites": 8, "mean": {"HSE06, relaxed": 0.91}, "standard_deviation": {"HSE06, relaxed": 0.45}, "least": {"HSE06, relaxed": 0.08}, "most": {"HSE06, relaxed": 1.44}}, "the level (+1/0) over the valence edge, in eV": {"sites": 8, "mean": {"HSE06, relaxed": 0.42}, "standard_deviation": {"HSE06, relaxed": 0.14}, "least": {"HSE06, relaxed": 0.21}, "most": {"HSE06, relaxed": 0.68}}, "the correlation energy U, which is the second electron's level less the first's, in eV": {"sites": 8, "mean": {"HSE06, relaxed": -0.49}, "standard_deviation": {"HSE06, relaxed": 0.4}, "least": {"HSE06, relaxed": -0.9}, "most": {"HSE06, relaxed": 0.35}}, "the formation energy at charge +2, in eV": {"sites": 8, "mean": {"r²SCAN": 3.49, "HSE06": 3.97, "DD-PBE0": 4.91, "HISS": 4.88, "HSE06, relaxed": 3.99}, "standard_deviation": {"r²SCAN": 0.42, "HSE06": 0.44, "DD-PBE0": 0.47, "HISS": 0.59, "HSE06, relaxed": 0.44}, "least": {"r²SCAN": 2.91, "HSE06": 3.34, "DD-PBE0": 4.2, "HISS": 3.89, "HSE06, relaxed": 3.37}, "most": {"r²SCAN": 4.03, "HSE06": 4.51, "DD-PBE0": 5.47, "HISS": 5.53, "HSE06, relaxed": 4.53}}, "the formation energy at charge +1, in eV": {"sites": 8, "mean": {"HSE06, relaxed": 2.24}, "standard_deviation": {"HSE06, relaxed": 0.16}, "least": {"HSE06, relaxed": 1.97}, "most": {"HSE06, relaxed": 2.46}}}